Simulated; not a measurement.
{"formula": "HgP2", "space_group": "P4_32_12", "property": "band gap under pressure", "method": {"name": "r²SCAN, from cells of slightly less and more volume with the shape and atoms relaxed, at 0 K", "program": "dft", "known_error": "In our tests of r²SCAN on nine mostly stiff crystals without moments, the gap's dE/d ln V was on average 1.0 eV from the measured one and its dE/dP 7 meV per GPa, though a soft crystal's error per GPa can be many times that."}, "notes": ["The slopes leave out spin–orbit coupling, which can change them.", "The remaining notes are on the crystal's structure and ground state.", "The gap in r²SCAN is typically 20 to 30% too narrow, by our tests."], "values": {"gap_slope_with_pressure_meV_per_GPa": 67.0, "gap_slope_with_log_volume_eV": -4.29, "least_direct_gap_slope_with_log_volume_eV": -4.18, "hydrostatic_bulk_modulus_GPa": 64.0}, "structure": {"cell": {"a": 5.291, "c": 19.747}, "sites": [["Hg", "8b", 0.1294, 0.3486, 0.2047], ["P", "8b", 0.0181, 0.0192, 0.6257], ["P", "8b", 0.1892, 0.708, 0.4343]], "relaxed_in": "r²SCAN", "starting_structure": "a guess, made by putting other elements into another crystal's structure, and relaxing or resizing it with learned potentials"}, "ground_state": {"method": "r²SCAN", "program": "dft", "energy_above_hull_meV_per_atom": 0, "band_gap_eV": 1.36, "band_gap_with_spin_orbit_eV": 1.35, "magnetic_order": "none"}, "notes_on_the_results": {"notes": ["With 2% less and more volume (steps of 0.02 in ln V), and the shape and atoms relaxed, the pressure changes by +1.34 and −1.22 GPa, which is a bulk modulus of 64.0 GPa. Each 1% of volume changes a by 0.37% and c by 0.26%.", "The r²SCAN gap changes by +86 meV when squeezed and by −86 meV when stretched, so dE/d ln V is −4.29 eV and dE/dP is 67.0 meV per GPa.", "The least direct gap changes by +84 meV when squeezed and by −84 meV when stretched, so its dE/d ln V is −4.18 eV and its dE/dP is 65.3 meV per GPa."]}, "run_times": {"this_property": ["r²SCAN relaxation in a fixed cell, 5 runs (24 atoms, 72 k-points): from 20 s to 50 s (both of those: 4 steps) on 16 vCPUs, summing to 3.0 min.", "r²SCAN single point with band energies, 3 runs (24 atoms, 18 k-points, bands at 19 k-points): 7 to 14 s each on 16 vCPUs, summing to 32 s.", "Together these used 56 vCPU-minutes."]}}